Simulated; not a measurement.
{"formula": "Cr3C2", "space_group": "Pnma", "property": "the elastic constants, and the bulk, shear and Young's moduli", "method": {"name": "small strains, starting from the crystal as relaxed in PBE+D3", "program": "our DFT code", "run_in": "PBE+D3", "as_run": ["Our DFT code strained the relaxed crystal, in PBE+D3."], "in_general": "The cell is strained slightly along each independent direction, its atoms are relaxed, and the elastic constants are read from the stresses, in the ground state's own method and magnetic order. The moduli are Hill's means for a dense polycrystal at 0 K. They say how a perfect crystal gives at first, and nothing of when it yields or breaks. Our DFT code, VASP or ABINIT gives the forces and stresses, and our own scripts fit the constants to them. Outside our DFT code they also relax the atoms, and they correct VASP's stress for its cutoff."}, "notes": ["Our DFT code strained the relaxed crystal, in PBE+D3."], "values": {"bulk_modulus_in_GPa": 340, "shear_modulus_in_GPa": 184, "Young's_modulus_in_GPa": 467}, "structure": {"cell": {"a": 5.434, "b": 2.769, "c": 11.373}, "sites": [["Cr", "4c", 0.0143, 0.25, 0.0974], ["Cr", "4c", 0.1855, 0.25, 0.7265], ["Cr", "4c", 0.3677, 0.25, 0.9318], ["C", "4c", 0.0983, 0.25, 0.2975], ["C", "4c", 0.239, 0.25, 0.5487]], "relaxed_in": "PBE+D3", "starting_structure": "a measured one from the Crystallography Open Database"}, "notes_on_the_results": {"notes": ["Elastic constants in GPa (atoms relaxed under strains of about 2%, x along a and y in the plane of a and b): C₁₁ = 521, C₁₂ = 233, C₁₃ = 242, C₂₂ = 592, C₂₃ = 236, C₃₃ = 531, C₄₄ = 249, C₅₅ = 133, C₆₆ = 261.", "A polycrystal, by Hill's mean: bulk modulus 340 GPa, shear modulus 184 GPa, Young's modulus 467 GPa, Poisson's ratio 0.27."]}, "run_times": {"this_calculation": ["Our DFT code, PBE+D3 relaxation in a fixed cell for the elastic constants, 6 runs (20 atoms, 1,872 k-points): from 2.8 min to 5.7 min (both of those: 6 steps) on 16 vCPUs (AMD EPYC), summing to 23 min."]}}